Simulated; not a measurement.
{"property": "core-level binding energies and their shifts (XPS)", "surface": "α-cristobalite SiO₂(101) with 4.9 F per nm²", "species": "HfCl4 (hafnium tetrachloride), adsorbed whole. Its Hf is bonded to 1 F of the surface.", "structure_from": "r²SCAN+rVV10 in our DFT code relaxed it, after a search with a learned potential. It's the lowest structure found in which the adsorbate stays whole, and its reactions, which may lead lower, weren't searched for. In that functional it lies at -0.45 eV from the clean slab and the free adsorbate.", "series": ["Core levels after adsorption of compounds of Hf on α-cristobalite SiO₂(101) with 4.9 F per nm², changing the ligands", "Core levels after adsorption of the compounds MCl4 on α-cristobalite SiO₂(101) with 4.9 F per nm², changing the central atom M", "Core levels after adsorption of HfCl4 on fluorinated crystalline oxides, changing the oxide", "Core levels after adsorption of HfCl4 on fluorinated SiO₂, changing its form and face", "Core levels after adsorption of HfCl4 on α-cristobalite SiO₂(101), changing how the surface is ended"], "slab": "The slab was cut from the bulk crystal, with two sheets of tetrahedra. Its lowest layers are held at the bulk's places, and their cut bonds are capped with H. Its top was annealed with the learned potential PET-MAD-S 1.6, and r²SCAN+rVV10 then chose among several forms. Here its cell has 56 O, 32 Si, 8 H, 8 F, Hf and 4 Cl in all, on 1.63 nm², which makes 0.61 of the added species per nm².", "definition": "A binding energy is the energy that takes one electron out of that atom's core shell, with the other electrons relaxed and the nuclei held, as in the main line of an X-ray photoelectron spectrum (XPS). It counts from the clean face's vacuum level, with the substrate's own lines held where they are on the clean face, as spectra are aligned in practice. A measured spectrum counts from the sample's Fermi level, and so lies several eV lower, so it's the distances between the lines here, the substrate's included, that compare with one. A shift is this line less the other, so that a positive one is a higher binding energy. Its initial-state part is the change in the depth of the shell's Kohn–Sham level without a hole, and its final-state part is the rest, which is negative where the hole is better screened. Satellites, multiplets and vibrations are left out.", "method": "Plane-wave PAW DFT in VASP 6.6.1, in r²SCAN, HSE06 and PBEsol, all on that one structure, with a cutoff of 450 eV, real-space projectors, Gaussian smearing of 0.05 eV, the Γ point, and the Coulomb kernel cut off across the vacuum. The PAW files are O, Si_GW, H, F, Hf_sv_GW and Cl_GW. Each energy is the difference of two self-consistent total energies, with and without the hole (ΔSCF). The hole is spherical and has no spin, and the rest of the core is frozen. The runs have no spin. The electron leaves the slab. Our own classical correction turns the thin slab, with a hole in every cell, into a thick solid with one hole. It treats the hole as a charge in a layered dielectric (after Komsa and Pasquarello, Phys. Rev. Lett. 110, 095505, 2013), whose permittivity is the slab's own answer to a field in r²SCAN. With a hole the bands' fillings are held, with few or no empty bands, so VASP's warnings of too few bands and of their order are expected. The energy is minimised until a step gains under 3 meV, or for at most 16 steps (twice, if those still gain over 30), in PBEsol from the ground state's orbitals, and then in each other functional from the last one's. That aims at the state which grows out of the ground state, though where the hole pulls an empty level down, electrons can drift into it. Charges are Bader's, from critic2, and count the hole's own. They're only a rough guide to a shift, since a hole makes its atom's basin swell, and the border between two atoms of one element moves easily. So a species' gain of Bader electrons overstates what the hole draws from the slab, most of all where its atom is bonded to the surface. A bond here is a distance within about 0.4 Å of the sum of two covalent radii.", "scale": "The calculation gives only differences, so each functional is made to match one measured line of each element, which no shift depends on: Hf 4f7/2 at 14.2 eV from the Fermi level in hafnium (as given by the X-Ray Data Booklet), with HSE06 made to match r²SCAN on HfCl4 gas instead; Cl 2p3/2 at 207.39 eV in HCl gas (as given by Beach, 1985); F 1s at 694.31 eV in HF gas (as given by Beach, 1985); O 1s at 539.9 eV in H2O gas (as given by Ozaki et al., 2016); Si 2p3/2 at 107.1 eV in SiH4 gas (our estimate from the 107.3 eV that Ozaki et al., 2016 give for Si 2p, which we take for the doublet's centre). ", "known_errors": "Our lab check was on OH, water and small molecules on oxides, half of them on TiO₂. r²SCAN missed 14 measured shifts between two lines of one element in one sample by 0.30 eV on average, or 11% of their mean size (HSE06 by 0.31 eV and PBEsol by 0.29 eV), and by 1.1 at most, and had the right sign in 14 of the 14 of 0.2 eV or more. It missed 4 distances between lines of unlike elements by 0.34 eV on average, or 0.16% (HSE06 by 0.26 eV and PBEsol by 0.53 eV), and by 0.5 at most. That met our own marks. It had no case like this one, with such a species on this sort of substrate, so these values' errors may be larger. A transition metal's own line in a compound is less sure: r²SCAN missed 6 measured shifts of Ti, Cr, Fe and Co between gases by 0.45 eV on average, or 18% (HSE06 by 0.30 eV). The scale of Hf is set in a metallic crystal, and carries over to other materials less well. On such scales r²SCAN's binding energies of gases were off from measurements by -0.1 to +0.1 eV for Sn, -1.2 to -0.3 eV for Ti, -1.1 to -0.3 eV for Cr, +0.3 to +0.4 eV for Fe and +0.2 to +0.9 eV for Co (at most 0.3%), and no other element was tested. A distance between such a line and another element's has that error too, and shifts between like compounds should be surer. On the molecules by which we chose the PAW files, r²SCAN's shifts differed on average from those of all-electron PySCF, whose whole core relaxes, by 0.04 eV for Hf (2%; 3 molecules; 0.25 eV in the final-state part alone), 0.09 eV for Cl (3%; 7 molecules; 0.03 eV in the final-state part alone), 0.03 eV for F (3%; 8 molecules; 0.01 eV in the final-state part alone), 0.03 eV for O (2%; 8 molecules; 0.05 eV in the final-state part alone) and 0.18 eV for Si (7%; 6 molecules; 0.11 eV in the final-state part alone). In tests on a few insulators and semiconductors, a line moved by 0.03 eV on average and 0.16 at most with the holes twice as far apart, at the same coverage (21 holes, in PBEsol); by 0.03 eV on average and 0.10 at most with a thicker slab (9 holes, in PBEsol); by 0.01 eV on average and 0.08 at most with a finer k-mesh (15 holes, in PBEsol); by 0.03 eV on average and 0.13 at most with a cutoff of 600 eV and exact projectors (9 holes, in r²SCAN). Between our thin slabs of one compound, the distance of the substrate's own lines from each other varies by up to about 0.4 eV (0.7 in SrTiO₃). No shift of a surface species from a free molecule was checked against measurements, and such a one also has the error of the face's vacuum level. The lines are for this coverage, and include the field of the species in the other cells. In three PBEsol tests outside metals, a quarter of the coverage moved a line by 0.14 to 0.37 eV, or 14 to 27% of the species' change to the vacuum level. A line also depends on its structure: bonds 0.02 Å shorter moved one molecule's Hf 4f by 0.22 eV.", "substrate": {"about": "Its own lines are of a hole on one atom near the clean slab's middle, which is only 4 Å under its outermost atoms, moved by their initial-state shifts to the mean of that element's atoms there.", "binding_energy_eV": {"Si 2p3/2": {"r²SCAN": 109.78, "HSE06": 109.84, "PBEsol": 109.51}, "O 1s": {"r²SCAN": 538.98, "HSE06": 538.97, "PBEsol": 538.93}}, "electronic_permittivity_in_the_slab's_middle_in_r²SCAN": 2.2, "change_of_the_vacuum_level_from_the_clean_face's_in_r²SCAN_eV": 0.25}, "lines": [{"line": "Hf 4f7/2", "atom": "Hf1", "which_is": "Hf in HfCl4, bonded to 4 Cl, and to F of the surface", "atoms_like_it_with_itself": 1, "bond_lengths_ang": {"Cl": [2.29, 2.31, 2.33, 2.33], "surface F": [2.56]}, "height_over_the_clean_face's_outermost_heavy_atom_ang": 2.2, "binding_energy_eV": {"r²SCAN": 23.68, "HSE06": 23.68, "PBEsol": 23.24}, "shifts": [{"from": "free HfCl4's Hf bonded to 4 Cl", "eV": {"r²SCAN": -0.59, "HSE06": -0.58, "PBEsol": -0.64}, "initial-state_part_in_r²SCAN_eV": -0.01, "final-state_part_in_r²SCAN_eV": -0.58}], "in_r²SCAN": {"bader_charge_without_and_with_the_hole_e": [2.35, 2.35], "species'_gain_of_bader_electrons_with_the_hole": 0.05, "correction_for_the_hole's_images_already_included_eV": 2.33}}, {"line": "Cl 2p3/2", "atom": "Cl2", "which_is": "Cl in HfCl4, bonded to Hf", "atoms_like_it_with_itself": 4, "bond_lengths_ang": {"Hf": [2.29]}, "height_over_the_clean_face's_outermost_heavy_atom_ang": 4.2, "binding_energy_eV": {"r²SCAN": 205.32, "HSE06": 205.34, "PBEsol": 205.31}, "shifts": [{"from": "free HfCl4's Cl bonded to Hf", "eV": {"r²SCAN": -0.81, "HSE06": -0.81, "PBEsol": -0.82}, "initial-state_part_in_r²SCAN_eV": -0.28, "final-state_part_in_r²SCAN_eV": -0.53}], "in_r²SCAN": {"bader_charge_without_and_with_the_hole_e": [-0.56, 0.13], "species'_gain_of_bader_electrons_with_the_hole": 0.04, "range_of_the_like_atoms'_initial-state_shifts_from_this_one_eV": [-0.01, 0.12], "correction_for_the_hole's_images_already_included_eV": 2.42}}, {"line": "F 1s", "atom": "F3", "which_is": "surface F bonded to Si, and to Hf of the species", "atoms_like_it_with_itself": 1, "bond_lengths_ang": {"Si": [1.6], "species Hf": [2.56]}, "height_over_the_clean_face's_outermost_heavy_atom_ang": 0.0, "binding_energy_eV": {"r²SCAN": 693.71, "HSE06": 693.66, "PBEsol": 693.54}, "in_r²SCAN": {"bader_charge_without_and_with_the_hole_e": [-0.85, -0.04], "correction_for_the_hole's_images_already_included_eV": 2.14}}], "agreement_of_the_functionals": {"shifts_whose_sign_they_agree_on": 2, "shifts_whose_sign_they_disagree_on": 0, "their_mean_span": "0.04 eV, or 5% of the shifts' mean size"}, "clean_face's_top_atoms'_binding_energies_in_r²SCAN_eV": ["F bonded to Si, 0.0 Å deep: 693.33", "F bonded to Si, 0.5 Å deep: 693.37"], "structure": {"about": "In Å, with z along the outward normal. The atoms with lines are numbered, and the rest of the species and the slab's nearest atoms follow.", "cell_ang": [[12.857, 0.0, 0.0], [-2.052, 12.692, 0.0], [0.0, 0.0, 23.0]], "atoms": ["Hf1 0.00 0.00 0.00", "Cl2 0.78 0.86 1.98", "F3 -0.90 -0.92 -2.22", "Cl -0.92 1.89 -1.01", "Cl 1.94 -0.83 -0.97", "Cl -1.51 -1.60 0.70", "Si -0.73 -0.35 -3.70", "O 0.57 0.57 -3.67", "O -2.06 0.46 -4.07", "O -0.60 -1.60 -4.71"]}, "run_times": ["the ground state of a slab in VASP, in PBEsol and then r²SCAN and then HSE06, with its answer to a field (109 atoms): 1,444 s on 16 vCPUs (AMD EPYC).", "a core hole of a slab in VASP, in PBEsol and then r²SCAN and then HSE06, 3 runs (109 atoms): 873 to 1,172 s each on 16 vCPUs (AMD EPYC, Intel Xeon)."]}